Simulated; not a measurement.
{"formula": "Sc2Mg2Ni", "space_group": "I4/mmm", "property": "optical response and colour of a metal", "method": {"name": "r²SCAN", "program": "dft", "known_error": "In our tests on 21 metals, its reflectance near 633 nm missed the measured one by 4 percentage points in the median, but by 19 to 28 in copper, TiN and AuAl₂, and in an earlier test by 38 in VN."}, "notes": ["The spectrum is that of independent particles, without local fields or spin–orbit coupling. The free electrons' damping isn't calculated, but taken as 0.1 eV. The transitions between bands are smeared by 0.1 eV, and their lifetimes, which would smooth peaks and dips, are left out.", "A reflectance is a flat surface's at normal incidence, and the colour is that of its mirror reflection in daylight. They and ε are means over polarisations. The film is free-standing and has that mean ε, and the sunlight is AM1.5G. The sphere is far smaller than the wavelength, and a value for a range is a mean over photon energy.", "The lowest plasmon is taken as the first energy at which ε₁ rises through zero with an ε₂ under 2, or under 5 if that zero is sharp. The strongest peak of energy loss can lie far higher. Over 8 eV ε₁ often grazes zero, so the plasmon can be many eV wide, and another zero could have counted. Its energy hasn't been tested against measurement."], "structure": {"cell": {"a": 3.207, "c": 19.535}, "sites": [["Sc", "4e", 0, 0, 0.4232], ["Mg", "4e", 0, 0, 0.1957], ["Ni", "2a", 0, 0, 0]], "relaxed_in": "r²SCAN", "starting_structure": "a calculated one from the Alexandria database"}, "values": {"unscreened_plasma_energy_of_free_electrons_eV": 4.38, "least_unscreened_plasma_energy_over_polarisations_eV": 2.8, "polarisation_of_plasmon_and_onset": "across c", "lowest_plasmon_eV": 12.46, "interband_onset_eV": null, "reflectance_percent": {"450 nm": 52, "550 nm": 58, "633 nm": 60, "650 nm": 60}, "permittivity_at_633_nm": {"ε1": -6.4, "ε2": 17}, "interband_ε2": {"0.5 eV": 57, "0.75 eV": 42, "1 eV": 28, "1.25 eV": 29, "1.5 eV": 24, "2 eV": 17, "3 eV": 12, "5 eV": 5.3}, "plasmonic_quality_−ε1/ε2_at_633_nm": 0.37, "colour_CIELAB": {"L*": 80, "a*": 1, "b*": 6, "C*": 6}, "sunlight_absorbed_by_an_opaque_piece_percent": 38, "daylight_through_a_10_nm_film_percent": 29, "width_of_hyperbolic_range_eV": 0.0, "absorption_of_a_small_sphere_in_water_um2_per_um3": {"400 to 700 nm": 19, "700 to 1350 nm": 5.4}, "mean_interband_ε2_from_800_to_2500_nm": 34}, "ground_state": {"method": "r²SCAN", "program": "dft", "energy_above_hull_meV_per_atom": 0, "magnetic_order": "none"}, "notes_on_the_results": {"notes": ["The free electrons' plasma energy is 4.38 eV (5.0 across c and 2.8 along c). The plasmon is given for light polarised across c, where the crystal conducts best. With the transitions between bands, the lowest plasmon lies at 12.46 eV, where that polarisation's ε₁ rises through zero and ε₂, with the free electrons' part, is 0.31.", "For light polarised across c, the ε₂ of the transitions between bands is already over 1 at 0.3 eV, the lowest energy that is looked at, so no onset is given. A clear window, in which it stays under 1 just above the plasmon, is looked for only where the plasmon lies under 5 eV.", "At 633 nm, depending on the polarisation, it reflects 58% across c and 63% along c, a contrast of 5 points.", "Between 0.5 and 5 eV, a small sphere of it in water absorbs with its most prominent peak at 4.54 eV, where its cross-section for each volume is 96 μm² per μm³ and ε is −3.4 + 4.6i for the polarisation that absorbs most. The sphere's plasmon needs ε₁ near −3.5 and a small ε₂."]}, "run_times": {"this_property": ["r²SCAN single point with independent-particle optics (5 atoms, 675 k-points, 45 empty bands, k·p interpolation between the k-points): 3.4 min on 4 vCPUs (AMD EPYC)."]}}